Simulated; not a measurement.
{"formula": "GeSiO4", "space_group": "I-4", "property": "band gap under pressure", "method": {"name": "r²SCAN, from cells of slightly less and more volume with the shape and atoms relaxed, at 0 K", "program": "dft", "known_error": "In our tests of r²SCAN on nine mostly stiff crystals without moments, the gap's dE/d ln V was on average 1.0 eV from the measured one and its dE/dP 7 meV per GPa, though a soft crystal's error per GPa can be many times that."}, "notes": ["The remaining notes are on the crystal's structure and ground state.", "The gap in r²SCAN is typically 20 to 30% too narrow, by our tests."], "caution": "Some of these results are doubtful; see the notes after them.", "structure": {"cell": {"a": 4.965, "c": 7.439}, "sites": [["Ge", "2a", 0, 0, 0], ["Si", "2c", 0, 0.5, 0.25], ["O", "8g", 0.1288, 0.2606, 0.1294]], "relaxed_in": "r²SCAN", "starting_structure": "a calculated one from the Alexandria database"}, "values": {"gap_slope_with_pressure_meV_per_GPa": null, "gap_slope_with_log_volume_eV": null, "least_direct_gap_slope_with_log_volume_eV": -2.8, "hydrostatic_bulk_modulus_GPa": 26.9}, "ground_state": {"method": "r²SCAN", "program": "dft", "energy_above_hull_meV_per_atom": 50, "band_gap_eV": 5.59, "magnetic_order": "none"}, "notes_on_the_results": {"notes": ["With 2% less and more volume (steps of 0.02 in ln V), and the shape and atoms relaxed, the pressure changes by +0.54 and −0.53 GPa, which is a bulk modulus of 26.9 GPa. Each 1% of volume changes a by 0.45% and c by 0.09%.", "The r²SCAN gap changes by +15 meV when squeezed and by −35 meV when stretched. Those make no single slope, as the top of the valence bands moves to another k-point when squeezed. The squeezed side alone gives a dE/d ln V of −0.75 eV and the stretched side −1.77, and neither counts as a result.", "The least direct gap changes by +55 meV when squeezed and by −57 meV when stretched, so its dE/d ln V is −2.80 eV and its dE/dP is 104.2 meV per GPa."]}, "run_times": {"this_property": ["r²SCAN relaxation in a fixed cell, 5 runs (6 atoms, 432 k-points): from 10 s (1 step) to 18 s (4 steps) on 4 vCPUs, summing to 68 s.", "r²SCAN single point with band energies, 3 runs (6 atoms, 5×5×5 k-mesh, bands at 43 k-points): 6 to 8 s each on 4 vCPUs, summing to 20 s.", "Together these used 5.9 vCPU-minutes."]}}